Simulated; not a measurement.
{"formula": "Ti6RhBi2", "space_group": "P-62m", "property": "magnetic ground state among collinear orders", "method": {"name": "r²SCAN", "program": "dft", "known_error": "On metals with no moment on V to Ni or in an f shell in our tests, it told rightly whether a magnet has a net moment or is an antiferromagnet in 4 of 7, gave moments to 7 of 18 that have no magnetic order, and made weak magnets' moments several times too large. Its competing phases and elements may have used any of our builds. Put on one zero, their energies agreed within 0.13 meV per atom in nine of ten, but about one magnetic run in fifty ended in another state."}, "notes": ["The moments are spins alone, and a site's is that within a sphere whose radius is about 0.4 of its atom's shortest bond.", "A label such as Ti1 counts that element's sites, in the structure's order.", "The values with spin–orbit coupling rest on a further run, with no atom moved and the spins started along c. All the others leave it out."], "caution": "Some of these results are doubtful; see the notes after them.", "values": {"magnetic_order": "antiferromagnetic", "kind_of_order_is_decided_in_this_method": true, "net_moment_μB_per_formula_unit": 0.0, "site_moments_μB": {"Ti1": [0.72, -0.72, 0.7, -0.7]}, "with_spin_orbit": {"sizes_of_spin_moments_μB": {"Ti": {"from": 0.0, "to": 0.73}}}, "without_it_on_the_same_k_points": {"sizes_of_spin_moments_μB": {"Ti": {"from": 0.0, "to": 0.72}}}, "list_of_orders": [{"order": "the ground state's order (spins opposed in all of the Ti1–Ti1 pairs at 3.47 Å and 2/3 at 4.01 Å)", "energy_meV_per_magnetic_atom": -18.5}, {"order": "spins opposed in all of the Ti1–Ti1 pairs at 3.47 Å and none at 4.01 Å (0.3 μB on Ti)", "energy_meV_per_magnetic_atom": -1.8}, {"order": "no moments", "energy_meV_per_magnetic_atom": 0}]}, "structure": {"cell": {"a": 7.482, "c": 3.506}, "sites": [["Ti", "3f", 0.3869, 0, 0], ["Ti", "3g", 0.7577, 0, 0.5], ["Rh", "1a", 0, 0, 0], ["Bi", "2d", "1/3", "2/3", 0.5]], "relaxed_in": "r²SCAN", "starting_structure": "a calculated one from the Open Quantum Materials Database"}, "ground_state": {"method": "r²SCAN", "program": "dft", "energy_above_hull_meV_per_atom": 83}, "notes_on_the_results": {"notes": ["By their coarse meshes of k-points, the list's energies can be several meV off.", "Spins are opposed in all of the Ti1–Ti1 pairs at 3.51 Å and in 2/3 at 4.02 Å. Only some starts reach its moments, and DFT often gives such a metal moments that the real one lacks, so this one's may not be real.", "This is the lowest state found from ten collinear starts. The list's distances and energies, per magnetic atom, are from rougher runs with fewer k-points, on the structure relaxed from parallel spins. With the two compared states relaxed and with the full k-points, this state lies 19.6 meV per magnetic atom below the state without moments. The atoms that count as magnetic here are half of the Ti.", "In its magnetic order, a distortion shifts atoms by up to 0.02 Å, which is averaged out in the structure that is given."]}}